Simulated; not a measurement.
{"pair": "Ag–La", "atomic_numbers": [47, 57], "series": ["Short-range repulsion between Ag and another atom", "Short-range repulsion between La and another atom"], "about": "The energy of two neutral atoms as they're pushed together, over that of the separate atoms in the same method. It sets how an ion scatters and slows in plasma etching, sputtering and implantation. Each value is that of the lowest electronic state found with the nuclei at rest. A real collision can be too fast to stay in that state, and can eject electrons, and in a solid the neighbours change the last few eV.", "method": "All-electron calculations in PySCF, spin-unrestricted, with scalar relativity (spin-free X2C), Gaussian nuclei, density fitting and no spin–orbit coupling. The basis is Dyall's uncontracted all-electron triple-zeta one, to which we added even-tempered diffuse functions, and d and f functions in its gaps. It has no counterpoise correction. Of the functionals, r²SCAN is the main one, and only ωB97M-V has a term for dispersion.", "search": "At each distance r²SCAN searched the spins and the numbers of filled σ, π, δ and φ orbitals, in the like double-zeta basis, with real orbitals and the symmetry C2v. It moved one electron at a time, tried the neighbouring distances' configurations and orbitals, and tried opposite spins on the two atoms. The other methods ranked up to twelve of its configurations within 2 eV of its lowest, in that basis. Its own lowest few and each of theirs were then run in the triple-zeta basis, where each method gives its lowest. They all start from r²SCAN's orbitals, so they can miss a state that it puts higher or lacks, as where Hartree–Fock would part the two spins further, or slide into another of the same symmetry. No solution's stability was tested, so one may be a saddle point, and too high. For each free atom, up to eight within 2 eV were run in every method. A d-block atom was also run from every high-spin filling of its s and d orbitals, and of their hybrids. Under about 100 eV, Hartree–Fock then made a like search of its own for the pair, and gives the lower of its two results. MP2 and CCSD(T) weren't run on that search's states.", "correlated_methods": "CCSD(T) is unrestricted MP2 in the triple-zeta basis, plus the difference between CCSD(T) and MP2 in the double-zeta one, without its highest empty orbitals. For the pair it's the lowest over the configurations that are lowest in r²SCAN, ωB97M-V or MP2. A run with an amplitude over 0.6 has broken down, and isn't counted, for the pair or for an atom. CCSD(T) also needs the same Hartree–Fock determinant in both bases. So under 100 eV it isn't given where a jump in the difference between their MP2 correlation energies suggests otherwise, as at about 0.2% of points. MP2 and CCSD(T) correlate the outer 28 of the 104 electrons, and are given only at distances where a gap still lies between those and the rest. In MP2 tests of four heavy pairs that freeze shallow shells, that raised the repulsion by up to 4% at 20 to 110 eV, and by up to 16% at a few eV.", "formulas": "ZBL, Kr–C and Molière aren't calculations of this pair. They're the general screened Coulomb formulas that simulators of sputtering and implantation use, with the last two on Firsov's screening length, as in SDTrimSP's manual (Mutzke et al., report IPP 2019-02).", "numerical_checks": "A sample of 89 pairs was searched again, about twice as widely. Atoms with open d shells are the hardest to search, and there is one such atom in 39 of those pairs, and two in 14. Of the sample's 1845 distances, the second search was over 0.05 eV lower at 5 (at worst by 0.08 eV, for Mg–La at 2.2 Å, or 4% of its energy of 2.11 eV), and the first at 4 (at worst by 0.12 eV, for Br–Zr at 2 Å, or 7.1% of its energy of -1.67 eV). At 24 test geometries of 12 pairs, a much finer grid, exact integrals on the same density, and dropping fewer nearly dependent functions each moved r²SCAN's repulsion by at most 0.004 eV, and at most 0.7%.", "lab_check": "This sort of pair hasn't been checked against measurements, which we have only for pairs of noble gases. Pairs of noble gases missed our check against 26 curves of 14 pairs, which were fitted to the scattering of fast beams between 1954 and 1974, and mostly come from one review (Leonas, Sov. Phys. Usp. 15, 266 (1973)). At the middles of those curves, from 0.4 to 78 eV, r²SCAN's closest approach is off by a mean 5.4% (the mark was 5%, the signed mean is +3.7% and the worst 13%), CCSD(T)'s by 5.4% and the ZBL formula's by 9.7%. In its changes between pairs, of a mean 0.61 Å, r²SCAN is off by 21% (the mark was a third), with the right sign in 219 of the 222 over 0.1 Å.", "doubts": ["CCSD(T) puts the free La atom's configuration that is lowest in r²SCAN 0.4 eV over another. So the two methods' curves end in unlike atoms, and r²SCAN's last few eV are less sure, as are the formulas' errors against them.", "Some of these results are doubtful; see the notes after them."], "free_atoms_in_r²SCAN": {"Ag": {"spin": 1, "highest_filled_level_eV": -4.94}, "La": {"spin": 3, "highest_filled_level_eV": -2.94, "spin_in_other_methods": {"LDA": 1, "PBE0": 1, "ωB97M-V": 1, "MP2": 1, "CCSD(T)": 1}}}, "energies_eV": [{"distance_Å": 0.35, "r²SCAN": 9567.1, "LDA": 9542.5, "PBE0": 9562.3, "ωB97M-V": 9567.6, "Hartree–Fock": 9581.9, "ZBL": 10128.0, "Kr–C": 9285.7, "Molière": 10534.9}, {"distance_Å": 0.4, "r²SCAN": 6666.7, "LDA": 6646.3, "PBE0": 6664.1, "ωB97M-V": 6668.4, "Hartree–Fock": 6684.3, "ZBL": 6976.5, "Kr–C": 6347.4, "Molière": 7532.1}, {"distance_Å": 0.45, "r²SCAN": 4795.8, "LDA": 4776.5, "PBE0": 4793.9, "ωB97M-V": 4797.9, "Hartree–Fock": 4817.2, "ZBL": 4941.6, "Kr–C": 4455.9, "Molière": 5499.8}, {"distance_Å": 0.5, "r²SCAN": 3527.6, "LDA": 3510.5, "PBE0": 3526.5, "ωB97M-V": 3529.9, "Hartree–Fock": 3550.0, "ZBL": 3580.3, "Kr–C": 3197.6, "Molière": 4078.6}, {"distance_Å": 0.6, "r²SCAN": 1958.6, "LDA": 1944.8, "PBE0": 1958.5, "ωB97M-V": 1961.7, "Hartree–Fock": 1981.7, "MP2": 1965.4, "CCSD(T)": 1970.0, "ZBL": 1980.8, "Kr–C": 1735.5, "Molière": 2318.0}, {"distance_Å": 0.7, "r²SCAN": 1139.2, "LDA": 1128.0, "PBE0": 1139.9, "ωB97M-V": 1142.5, "Hartree–Fock": 1159.7, "MP2": 1142.5, "CCSD(T)": 1148.4, "ZBL": 1155.2, "Kr–C": 993.3, "Molière": 1358.4}, {"distance_Å": 0.8, "r²SCAN": 706.6, "LDA": 697.9, "PBE0": 707.1, "ωB97M-V": 709.2, "Hartree–Fock": 723.4, "MP2": 711.4, "CCSD(T)": 714.4, "ZBL": 700.7, "Kr–C": 590.7, "Molière": 813.3}, {"distance_Å": 0.9, "r²SCAN": 439.9, "LDA": 433.1, "PBE0": 440.1, "ωB97M-V": 441.7, "Hartree–Fock": 453.0, "MP2": 443.1, "CCSD(T)": 445.5, "ZBL": 438.4, "Kr–C": 361.2, "Molière": 494.7}, {"distance_Å": 1.0, "r²SCAN": 271.9, "LDA": 266.9, "PBE0": 272.4, "ωB97M-V": 273.6, "Hartree–Fock": 282.8, "MP2": 274.3, "CCSD(T)": 276.4, "ZBL": 281.6, "Kr–C": 225.4, "Molière": 304.8}, {"distance_Å": 1.1, "r²SCAN": 169.2, "LDA": 165.4, "PBE0": 169.9, "ωB97M-V": 170.7, "Hartree–Fock": 177.9, "MP2": 171.3, "CCSD(T)": 172.9, "ZBL": 185.0, "Kr–C": 142.9, "Molière": 189.6}, {"distance_Å": 1.2, "r²SCAN": 106.9, "LDA": 103.9, "PBE0": 107.6, "ωB97M-V": 108.1, "Hartree–Fock": 114.1, "MP2": 108.6, "CCSD(T)": 109.9, "ZBL": 124.1, "Kr–C": 91.62, "Molière": 119.0}, {"distance_Å": 1.3, "r²SCAN": 68.52, "LDA": 66.0, "PBE0": 69.2, "ωB97M-V": 69.59, "Hartree–Fock": 74.69, "MP2": 69.8, "CCSD(T)": 70.97, "ZBL": 84.74, "Kr–C": 59.29, "Molière": 75.18}, {"distance_Å": 1.4, "r²SCAN": 44.3, "LDA": 42.11, "PBE0": 44.97, "ωB97M-V": 45.26, "Hartree–Fock": 49.71, "MP2": 45.16, "CCSD(T)": 46.3, "ZBL": 58.87, "Kr–C": 38.65, "Molière": 47.78}, {"distance_Å": 1.5, "r²SCAN": 28.69, "LDA": 26.73, "PBE0": 29.34, "ωB97M-V": 29.6, "Hartree–Fock": 33.41, "MP2": 29.89, "CCSD(T)": 30.46, "ZBL": 41.53, "Kr–C": 25.35, "Molière": 30.52}, {"distance_Å": 1.6, "r²SCAN": 18.48, "LDA": 16.72, "PBE0": 19.12, "ωB97M-V": 19.36, "Hartree–Fock": 22.71, "MP2": 19.27, "CCSD(T)": 19.98, "ZBL": 29.7, "Kr–C": 16.71, "Molière": 19.59}, {"distance_Å": 1.8, "r²SCAN": 7.309, "LDA": 5.856, "PBE0": 7.912, "ωB97M-V": 8.154, "Hartree–Fock": 10.94, "MP2": 7.782, "CCSD(T)": 8.431, "ZBL": 15.75, "Kr–C": 7.347, "Molière": 8.157}, {"distance_Å": 2.0, "r²SCAN": 2.362, "LDA": 1.112, "PBE0": 2.892, "ωB97M-V": 3.145, "Hartree–Fock": 5.609, "MP2": 2.498, "CCSD(T)": 3.189, "ZBL": 8.683, "Kr–C": 3.274, "Molière": 3.439}, {"distance_Å": 2.2, "r²SCAN": 0.029, "LDA": -1.066, "PBE0": 0.45, "ωB97M-V": 0.711, "Hartree–Fock": 2.92, "MP2": -0.187, "CCSD(T)": 0.46, "ZBL": 4.931, "Kr–C": 1.474, "Molière": 1.465}, {"distance_Å": 2.4, "r²SCAN": -1.149, "LDA": -2.015, "PBE0": -0.801, "ωB97M-V": -0.528, "Hartree–Fock": 1.29, "MP2": -1.396, "CCSD(T)": -0.905, "ZBL": 2.864, "Kr–C": 0.669, "Molière": 0.629}], "closest_approach": {"about": "The turning point of a head-on collision with that energy in the centre-of-mass frame, by interpolating each method's energies.", "values": [{"energy_eV": 1, "distance_Å": {"r²SCAN": 2.099, "LDA": 2.007, "PBE0": 2.142, "ωB97M-V": 2.169, "MP2": 2.093, "CCSD(T)": 2.148, "ZBL": 2.805, "Kr–C": 2.298, "Molière": 2.29}, "formulas'_errors_in_%_of_r²SCAN's_distance": {"ZBL": 33.6, "Kr–C": 9.5, "Molière": 9.1}, "of_the_methods_but_Hartree–Fock": {"spread_in_%_of_r²SCAN's_distance": 7.7, "against_ZBL": "all stop the atoms closer together"}}, {"energy_eV": 3, "distance_Å": {"r²SCAN": 1.964, "LDA": 1.901, "PBE0": 1.994, "ωB97M-V": 2.009, "Hartree–Fock": 2.192, "MP2": 1.974, "CCSD(T)": 2.01, "ZBL": 2.383, "Kr–C": 2.022, "Molière": 2.032}, "formulas'_errors_in_%_of_r²SCAN's_distance": {"ZBL": 21.3, "Kr–C": 3.0, "Molière": 3.5}, "of_the_methods_but_Hartree–Fock": {"spread_in_%_of_r²SCAN's_distance": 5.6, "against_ZBL": "all stop the atoms closer together"}}, {"energy_eV": 10, "distance_Å": {"r²SCAN": 1.735, "LDA": 1.703, "PBE0": 1.748, "ωB97M-V": 1.754, "Hartree–Fock": 1.826, "MP2": 1.747, "CCSD(T)": 1.761, "ZBL": 1.952, "Kr–C": 1.725, "Molière": 1.753}, "formulas'_errors_in_%_of_r²SCAN's_distance": {"ZBL": 12.5, "Kr–C": -0.6, "Molière": 1.1}, "of_the_methods_but_Hartree–Fock": {"spread_in_%_of_r²SCAN's_distance": 3.4, "against_ZBL": "all stop the atoms closer together"}}, {"energy_eV": 30, "distance_Å": {"r²SCAN": 1.49, "LDA": 1.475, "PBE0": 1.495, "ωB97M-V": 1.497, "Hartree–Fock": 1.528, "MP2": 1.499, "CCSD(T)": 1.504, "ZBL": 1.597, "Kr–C": 1.46, "Molière": 1.504}, "formulas'_errors_in_%_of_r²SCAN's_distance": {"ZBL": 7.2, "Kr–C": -2.0, "Molière": 1.0}, "of_the_methods_but_Hartree–Fock": {"spread_in_%_of_r²SCAN's_distance": 1.9, "against_ZBL": "all stop the atoms closer together"}}, {"energy_eV": 100, "distance_Å": {"r²SCAN": 1.215, "LDA": 1.208, "PBE0": 1.216, "ωB97M-V": 1.218, "Hartree–Fock": 1.231, "MP2": 1.219, "CCSD(T)": 1.221, "ZBL": 1.256, "Kr–C": 1.18, "Molière": 1.238}, "formulas'_errors_in_%_of_r²SCAN's_distance": {"ZBL": 3.4, "Kr–C": -2.9, "Molière": 1.9}, "of_the_methods_but_Hartree–Fock": {"spread_in_%_of_r²SCAN's_distance": 1.1, "against_ZBL": "all stop the atoms closer together"}}, {"energy_eV": 300, "distance_Å": {"r²SCAN": 0.979, "LDA": 0.976, "PBE0": 0.98, "ωB97M-V": 0.981, "Hartree–Fock": 0.987, "MP2": 0.981, "CCSD(T)": 0.983, "ZBL": 0.985, "Kr–C": 0.939, "Molière": 1.003}, "formulas'_errors_in_%_of_r²SCAN's_distance": {"ZBL": 0.6, "Kr–C": -4.1, "Molière": 2.4}, "of_the_methods_but_Hartree–Fock": {"spread_in_%_of_r²SCAN's_distance": 0.7, "against_ZBL": "all stop the atoms closer together"}}, {"energy_eV": 1000, "distance_Å": {"r²SCAN": 0.726, "LDA": 0.724, "PBE0": 0.727, "ωB97M-V": 0.727, "Hartree–Fock": 0.73, "MP2": 0.727, "CCSD(T)": 0.728, "ZBL": 0.728, "Kr–C": 0.699, "Molière": 0.759}, "formulas'_errors_in_%_of_r²SCAN's_distance": {"ZBL": 0.2, "Kr–C": -3.8, "Molière": 4.5}, "of_the_methods_but_Hartree–Fock": {"spread_in_%_of_r²SCAN's_distance": 0.6, "against_ZBL": "they disagree on the sign"}}, {"energy_eV": 3000, "distance_Å": {"r²SCAN": 0.527, "LDA": 0.526, "PBE0": 0.527, "ωB97M-V": 0.527, "Hartree–Fock": 0.528, "ZBL": 0.529, "Kr–C": 0.51, "Molière": 0.554}, "formulas'_errors_in_%_of_r²SCAN's_distance": {"ZBL": 0.4, "Kr–C": -3.2, "Molière": 5.1}, "of_the_methods_but_Hartree–Fock": {"spread_in_%_of_r²SCAN's_distance": 0.2, "against_ZBL": "all stop the atoms closer together"}}]}, "momentum_transfer_cross_section": {"about": "The classical scattering integral of 1 − cos θ over the impact area, at that energy in the centre-of-mass frame, by our own quadrature. A calculated curve counts only where it's positive, so the pair's attraction is left out. The nuclear stopping is the energy that the moving atom loses to one at rest, integrated over the impact area, and so is that area times half its loss in a head-on collision. It's for the elements' mean masses, and leaves out electronic stopping.", "values": [{"energy_eV": 100, "area_Å²": {"r²SCAN": 5.27, "LDA": 5.21, "PBE0": 5.28, "ωB97M-V": 5.29, "MP2": 5.31, "CCSD(T)": 5.33, "ZBL": 5.71, "Kr–C": 4.97, "Molière": 5.4}, "formulas'_errors_in_%_of_r²SCAN's_area": {"ZBL": 8.4, "Kr–C": -5.6, "Molière": 2.5}, "nuclear_stopping": {"Ag on La": {"energy_in_the_laboratory_eV": 178, "eV_Å²": {"r²SCAN": 461.0, "ZBL": 499.0}}, "La on Ag": {"energy_in_the_laboratory_eV": 229, "eV_Å²": {"r²SCAN": 593.0, "ZBL": 643.0}}}}, {"energy_eV": 300, "area_Å²": {"r²SCAN": 3.49, "LDA": 3.46, "PBE0": 3.49, "ωB97M-V": 3.49, "MP2": 3.5, "CCSD(T)": 3.51, "ZBL": 3.58, "Kr–C": 3.23, "Molière": 3.64}, "formulas'_errors_in_%_of_r²SCAN's_area": {"ZBL": 2.8, "Kr–C": -7.2, "Molière": 4.4}, "nuclear_stopping": {"Ag on La": {"energy_in_the_laboratory_eV": 533, "eV_Å²": {"r²SCAN": 914.0, "ZBL": 940.0}}, "La on Ag": {"energy_in_the_laboratory_eV": 686, "eV_Å²": {"r²SCAN": 1180.0, "ZBL": 1210.0}}}}, {"energy_eV": 1000, "area_Å²": {"r²SCAN": 2.03, "LDA": 2.02, "PBE0": 2.03, "ωB97M-V": 2.03, "MP2": 2.04, "CCSD(T)": 2.04, "ZBL": 2.02, "Kr–C": 1.86, "Molière": 2.17}, "formulas'_errors_in_%_of_r²SCAN's_area": {"ZBL": -0.7, "Kr–C": -8.7, "Molière": 6.8}, "nuclear_stopping": {"Ag on La": {"energy_in_the_laboratory_eV": 1777, "eV_Å²": {"r²SCAN": 1780.0, "ZBL": 1760.0}}, "La on Ag": {"energy_in_the_laboratory_eV": 2288, "eV_Å²": {"r²SCAN": 2290.0, "ZBL": 2270.0}}}}, {"energy_eV": 3000, "area_Å²": {"r²SCAN": 1.1, "LDA": 1.1, "PBE0": 1.1, "ωB97M-V": 1.1, "ZBL": 1.11, "Kr–C": 1.03, "Molière": 1.22}, "formulas'_errors_in_%_of_r²SCAN's_area": {"ZBL": 0.3, "Kr–C": -7.0, "Molière": 10.4}, "nuclear_stopping": {"Ag on La": {"energy_in_the_laboratory_eV": 5330, "eV_Å²": {"r²SCAN": 2890.0, "ZBL": 2900.0}}, "La on Ag": {"energy_in_the_laboratory_eV": 6863, "eV_Å²": {"r²SCAN": 3720.0, "ZBL": 3730.0}}}}]}, "electronic_states": {"about": "In r²SCAN. The screening is the energy as a share of the bare nuclei's repulsion. The spin is the excess of electrons with one spin over those with the other, or 2S. Where S² is well over S(S + 1), the determinant mixes several spin states, and its spin needn't be the true ground state's. Other methods' spins are given where their lowest configuration's differs. A dipole is positive if the second atom's end is. The next configuration's energy is over the lowest's, and is given only where one that was run lies within 1 eV. It has to differ in its numbers of σ, π, δ or φ electrons, or of doubly filled orbitals.", "values": [{"distance_Å": 0.35, "screening": 0.0868, "electrons": "38 σ, 42 π, 20 δ, 4 φ", "spin": 2, "S²": 2.01, "highest_filled_level_eV": -2.7, "dipole_D": 5.57, "starts_tried": 15}, {"distance_Å": 0.4, "screening": 0.0691, "electrons": "38 σ, 42 π, 20 δ, 4 φ", "spin": 2, "S²": 2.01, "highest_filled_level_eV": -3.4, "dipole_D": 4.55, "next_configuration_eV": 0.94, "starts_tried": 12}, {"distance_Å": 0.45, "screening": 0.0559, "electrons": "38 σ, 42 π, 20 δ, 4 φ", "spin": 2, "S²": 2.01, "highest_filled_level_eV": -5.27, "dipole_D": 2.3, "next_configuration_eV": 0.58, "starts_tried": 12}, {"distance_Å": 0.5, "screening": 0.0457, "electrons": "38 σ, 42 π, 20 δ, 4 φ", "spin": 2, "S²": 2.01, "highest_filled_level_eV": -5.45, "dipole_D": 1.81, "next_configuration_eV": 0.07, "starts_tried": 15}, {"distance_Å": 0.6, "screening": 0.0305, "electrons": "39 σ, 43 π, 20 δ, 2 φ", "spin": 2, "S²": 3.02, "highest_filled_level_eV": -4.88, "dipole_D": -0.51, "spin_in_other_methods": {"LDA": 4, "PBE0": 4, "ωB97M-V": 4, "Hartree–Fock": 4, "MP2": 4, "CCSD(T)": 4}, "next_configuration_eV": 0.41, "starts_tried": 32}, {"distance_Å": 0.7, "screening": 0.0207, "electrons": "40 σ, 44 π, 20 δ", "spin": 0, "S²": 0.0, "highest_filled_level_eV": -4.03, "dipole_D": 3.35, "spin_in_other_methods": {"Hartree–Fock": 4}, "next_configuration_eV": 0.58, "starts_tried": 30}, {"distance_Å": 0.8, "screening": 0.0147, "electrons": "41 σ, 45 π, 18 δ", "spin": 4, "S²": 6.01, "highest_filled_level_eV": -3.28, "dipole_D": -1.59, "next_configuration_eV": 0.14, "starts_tried": 30}, {"distance_Å": 0.9, "screening": 0.0103, "electrons": "43 σ, 45 π, 16 δ", "spin": 2, "S²": 2.02, "highest_filled_level_eV": -2.5, "dipole_D": -0.11, "next_configuration_eV": 0.03, "starts_tried": 24}, {"distance_Å": 1.0, "screening": 0.00705, "electrons": "42 σ, 46 π, 16 δ", "spin": 2, "S²": 2.02, "highest_filled_level_eV": -2.56, "dipole_D": 1.83, "next_configuration_eV": 0.49, "starts_tried": 19}, {"distance_Å": 1.1, "screening": 0.00483, "electrons": "42 σ, 46 π, 16 δ", "spin": 2, "S²": 2.03, "highest_filled_level_eV": -2.95, "dipole_D": 4.06, "next_configuration_eV": 0.94, "starts_tried": 17}, {"distance_Å": 1.2, "screening": 0.00333, "electrons": "42 σ, 46 π, 16 δ", "spin": 2, "S²": 2.03, "highest_filled_level_eV": -3.16, "dipole_D": 5.51, "next_configuration_eV": 0.95, "starts_tried": 17}, {"distance_Å": 1.3, "screening": 0.00231, "electrons": "42 σ, 46 π, 16 δ", "spin": 2, "S²": 2.03, "highest_filled_level_eV": -3.25, "dipole_D": 6.45, "next_configuration_eV": 0.94, "starts_tried": 17}, {"distance_Å": 1.4, "screening": 0.00161, "electrons": "42 σ, 46 π, 16 δ", "spin": 2, "S²": 2.03, "highest_filled_level_eV": -3.26, "dipole_D": 6.96, "next_configuration_eV": 0.85, "starts_tried": 17}, {"distance_Å": 1.5, "screening": 0.00112, "electrons": "42 σ, 46 π, 16 δ", "spin": 2, "S²": 2.03, "highest_filled_level_eV": -3.22, "dipole_D": 7.14, "next_configuration_eV": 0.66, "starts_tried": 16}, {"distance_Å": 1.6, "screening": 0.000767, "electrons": "42 σ, 46 π, 16 δ", "spin": 2, "S²": 2.03, "highest_filled_level_eV": -3.16, "dipole_D": 7.09, "next_configuration_eV": 0.48, "starts_tried": 17}, {"distance_Å": 1.8, "screening": 0.000341, "electrons": "42 σ, 46 π, 16 δ", "spin": 2, "S²": 2.03, "highest_filled_level_eV": -3.0, "dipole_D": 6.64, "next_configuration_eV": 0.2, "starts_tried": 17}, {"distance_Å": 2.0, "screening": 0.000122, "electrons": "42 σ, 46 π, 16 δ", "spin": 2, "S²": 2.03, "highest_filled_level_eV": -2.87, "dipole_D": 5.97, "next_configuration_eV": 0.03, "starts_tried": 19}, {"distance_Å": 2.2, "screening": 1.67e-06, "electrons": "43 σ, 45 π, 16 δ", "spin": 2, "S²": 2.02, "highest_filled_level_eV": -3.03, "dipole_D": 3.83, "spin_in_other_methods": {"MP2": 0, "CCSD(T)": 0}, "next_configuration_eV": 0.03, "starts_tried": 20}, {"distance_Å": 2.4, "screening": -7.15e-05, "electrons": "43 σ, 44 π, 17 δ", "spin": 2, "S²": 2.01, "highest_filled_level_eV": -3.04, "dipole_D": 2.54, "spin_in_other_methods": {"MP2": 0, "CCSD(T)": 0}, "next_configuration_eV": 0.07, "starts_tried": 20}]}, "convergence_with_the_basis": [{"distance_Å": 0.5, "r²SCAN_eV": {"double_zeta": 3586.7, "triple_zeta": 3527.6, "quadruple_zeta": 3500.2}, "triple_over_quadruple_in_%": 0.8}, {"distance_Å": 1.0, "r²SCAN_eV": {"double_zeta": 279.4, "triple_zeta": 271.9, "quadruple_zeta": 270.4}, "triple_over_quadruple_in_%": 0.6}, {"distance_Å": 1.5, "r²SCAN_eV": {"double_zeta": 29.45, "triple_zeta": 28.69, "quadruple_zeta": 28.3}, "triple_over_quadruple_in_%": 1.3}, {"distance_Å": 2.0, "r²SCAN_eV": {"double_zeta": 2.493, "triple_zeta": 2.362, "quadruple_zeta": 2.292}, "triple_over_quadruple_in_%": 3.1}], "against_VASP": {"about": "How close VASP's PAW files can come. These are other runs than those above: r²SCAN without spin and with Fermi smearing of 0.3 eV, for the pair and its atoms, so that both codes treat spin and occupations alike. The values are free energies. VASP had its PBE-made files, a cubic box of 11 Å and the stated cutoff. Its error is against PySCF with all electrons, and includes those of its frozen cores, its overlapping spheres, its cutoff and its box, and that of PySCF's basis. The box's reached 3.5% in tests with Cs, at 3 eV. VASP's error is given as a percentage only where the all-electron repulsion is over 3 eV. A null is a run that didn't converge or finish, as VASP's may not where its spheres overlap far.", "values": [{"distance_Å": 1.1, "all_electrons_eV": 169.5, "VASP_eV": {"Ag and La_s at 400 eV": 148.7, "Ag_pv and La at 400 eV": 171.5, "Ag_sv_GW and La_GW at 900 eV": 170.4}, "error_in_%": {"Ag and La_s at 400 eV": -12.3, "Ag_pv and La at 400 eV": 1.1, "Ag_sv_GW and La_GW at 900 eV": 0.5}}, {"distance_Å": 1.2, "all_electrons_eV": 107.2, "VASP_eV": {"Ag and La_s at 400 eV": 108.0, "Ag_pv and La at 400 eV": 118.4, "Ag_sv_GW and La_GW at 900 eV": 110.5}, "error_in_%": {"Ag and La_s at 400 eV": 0.7, "Ag_pv and La at 400 eV": 10.4, "Ag_sv_GW and La_GW at 900 eV": 3.1}}, {"distance_Å": 1.3, "all_electrons_eV": 68.79, "VASP_eV": {"Ag and La_s at 400 eV": 79.31, "Ag_pv and La at 400 eV": 80.06, "Ag_sv_GW and La_GW at 900 eV": 71.09}, "error_in_%": {"Ag and La_s at 400 eV": 15.3, "Ag_pv and La at 400 eV": 16.4, "Ag_sv_GW and La_GW at 900 eV": 3.4}}, {"distance_Å": 1.4, "all_electrons_eV": 44.52, "VASP_eV": {"Ag and La_s at 400 eV": 58.43, "Ag_pv and La at 400 eV": 52.5, "Ag_sv_GW and La_GW at 900 eV": 45.65}, "error_in_%": {"Ag and La_s at 400 eV": 31.2, "Ag_pv and La at 400 eV": 17.9, "Ag_sv_GW and La_GW at 900 eV": 2.5}}, {"distance_Å": 1.5, "all_electrons_eV": 28.85, "VASP_eV": {"Ag and La_s at 400 eV": 42.49, "Ag_pv and La at 400 eV": 33.46, "Ag_sv_GW and La_GW at 900 eV": 29.27}, "error_in_%": {"Ag and La_s at 400 eV": 47.3, "Ag_pv and La at 400 eV": 16.0, "Ag_sv_GW and La_GW at 900 eV": 1.5}}, {"distance_Å": 1.6, "all_electrons_eV": 18.56, "VASP_eV": {"Ag and La_s at 400 eV": 29.65, "Ag_pv and La at 400 eV": 20.92, "Ag_sv_GW and La_GW at 900 eV": 18.62}, "error_in_%": {"Ag and La_s at 400 eV": 59.7, "Ag_pv and La at 400 eV": 12.7, "Ag_sv_GW and La_GW at 900 eV": 0.3}}, {"distance_Å": 1.8, "all_electrons_eV": 7.217, "VASP_eV": {"Ag and La_s at 400 eV": 11.83, "Ag_pv and La at 400 eV": 7.716, "Ag_sv_GW and La_GW at 900 eV": 7.105}, "error_in_%": {"Ag and La_s at 400 eV": 63.9, "Ag_pv and La at 400 eV": 6.9, "Ag_sv_GW and La_GW at 900 eV": -1.6}}, {"distance_Å": 2.0, "all_electrons_eV": 2.14, "VASP_eV": {"Ag and La_s at 400 eV": 3.231, "Ag_pv and La at 400 eV": 2.24, "Ag_sv_GW and La_GW at 900 eV": 2.079}}, {"distance_Å": 2.2, "all_electrons_eV": -0.191, "VASP_eV": {"Ag and La_s at 400 eV": -0.074, "Ag_pv and La at 400 eV": -0.171, "Ag_sv_GW and La_GW at 900 eV": -0.211}}, {"distance_Å": 2.4, "all_electrons_eV": -1.278, "VASP_eV": {"Ag and La_s at 400 eV": -1.27, "Ag_pv and La at 400 eV": -1.278, "Ag_sv_GW and La_GW at 900 eV": -1.278}}]}, "notes_on_the_results": {"doubts": ["At 1.5, 1.6, 1.8 Å a coupled-cluster amplitude is over 0.25, so one determinant describes the pair poorly, and MP2 and CCSD(T) are less sure there."]}, "run_times": ["a free atom's levels in PySCF, in r²SCAN and then Hartree–Fock, to choose its frozen core, 2 runs (1 atoms): 4 to 38 s each on 16 vCPUs (AMD EPYC).", "all-electron runs of a free atom in PySCF: a search of its configurations in r²SCAN, and then LDA, PBE0, ωB97M-V, Hartree–Fock, MP2 and CCSD(T), 2 runs (1 atoms): 75 to 1,109 s each on 16 vCPUs (AMD EPYC, Intel Xeon).", "all-electron runs of the pair at each distance in PySCF: a search of its configurations in r²SCAN, and then LDA, PBE0, ωB97M-V, Hartree–Fock, MP2 and CCSD(T) (2 atoms): 14,139 s on 32 vCPUs (AMD EPYC).", "a search of the pair's configurations, in all-electron Hartree–Fock in PySCF (2 atoms): 7,764 s on 32 vCPUs (AMD EPYC).", "all-electron runs of a free atom in PySCF, from each high-spin filling of its s and d orbitals: r²SCAN, LDA, PBE0, ωB97M-V, Hartree–Fock, MP2 and CCSD(T), 2 runs (1 atoms): 29 to 570 s each on 16 vCPUs (AMD EPYC).", "all-electron r²SCAN single points without spin in PySCF, of the pair and its atoms (2 atoms): 314 s on 16 vCPUs (AMD EPYC)."]}